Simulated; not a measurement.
{"formula": "La4Mn5Si4O22", "space_group": "C2/m", "property": "dielectric response", "method": {"name": "r²SCAN+U (U = 1.7 eV on Mn) finite displacements for the vibrations and the Born charges, by forces and Berry phases, and PBEsol+U (U = 3.9 eV on Mn) perturbation theory for the electronic permittivity, at 0 K, in its magnetic order", "program": "dft", "known_error": "In our tests on magnetic insulators, nearly all with a U, PBEsol's electronic permittivity on its own structures was typically 17% above the measured one (17 crystals, whose mean errors ran from 5 to 40%), and in CrN, where it stood in as it does here, both permittivities were about 35% above those of one measured film."}, "notes": ["The indices and the reflectance, at normal incidence, hold well below the gap and above the vibrations, and the polarisability is by Clausius and Mossotti's relation. A single permittivity is a mean over directions, and the single index and the reflectance follow from the mean electronic permittivity. The principal indices are listed lowest first, and the birefringence is their spread.", "Tensors have x along a and y in the plane of a and b, and a Born tensor is that of the atom at its site's listed position, with a row for each direction of the field. An element's sites are numbered in the structure's order.", "The listed frequencies are harmonic, at Γ and transverse, with each degenerate set given once. Stability away from Γ wasn't calculated.", "The remaining notes are on the crystal's structure and ground state.", "In our tests on oxides of divalent Mn or Ni, the gap in r²SCAN with a U was mostly too narrow, by up to 1.8 eV.", "r²SCAN+U can choose the wrong magnetic order, or give one to a crystal that really has none."], "caution": "Some of these results are doubtful; see the notes after them.", "values": {"static_permittivity": null, "electronic_permittivity": 4.75, "ionic_permittivity": null, "refractive_index": 2.18, "principal_refractive_indices": [2.099, 2.144, 2.289], "birefringence": 0.189, "reflectance_below_the_gap": 0.138, "electronic_polarisability_Å3_per_formula_unit": 55.6, "static_permittivity_tensor": null, "electronic_permittivity_tensor": [[4.6, 0, 0], [0, 5.24, 0], [0, 0, 4.41]], "born_charges_e": [{"site": "La1", "mean": 4.29, "tensor": [[4.6, 0, 0.13], [0, 4.05, 0], [-0.01, 0, 4.24]]}, {"site": "La2", "mean": 4.21, "tensor": [[4.48, 0, -0.18], [0, 3.94, 0], [0.23, 0, 4.23]]}, {"site": "Mn1", "mean": 2.61, "tensor": [[2.21, 0, -0.05], [0, 2.28, 0], [0.19, 0, 3.33]]}, {"site": "Mn2", "mean": 3.93, "tensor": [[2.4, 0, -0.06], [0, 6.26, 0], [-0.01, 0, 3.14]]}, {"site": "Mn3", "mean": 3.08, "tensor": [[3.05, 0, 0.16], [0, 4.21, 0], [0, 0, 1.99]]}, {"site": "Si1", "mean": 3.38, "tensor": [[3.25, 0, 0.26], [0, 3.35, 0], [0.01, 0, 3.54]]}, {"site": "Si2", "mean": 3.51, "tensor": [[3.02, 0, 0.02], [0, 3.04, 0], [-0.07, 0, 4.47]]}, {"site": "O1", "mean": -1.97, "tensor": [[-1.98, 0, 0.51], [0, -1.95, 0], [0.5, 0, -1.99]]}, {"site": "O2", "mean": -2.29, "tensor": [[-2.72, 0, 0.03], [0, -3.45, 0], [0.08, 0, -0.69]]}, {"site": "O3", "mean": -2.14, "tensor": [[-2.61, 0, -1.07], [0, -1.48, 0], [-1.18, 0, -2.35]]}, {"site": "O4", "mean": -2.27, "tensor": [[-2.06, 0, 0.09], [0, -1.33, 0], [0.2, 0, -3.41]]}, {"site": "O5", "mean": -2.15, "tensor": [[-2.05, 0, 0.28], [0, -3.17, 0], [0.17, 0, -1.24]]}, {"site": "O6", "mean": -1.98, "tensor": [[-1.5, -0.13, -0.12], [-0.18, -1.95, 0.19], [-0.04, 0.34, -2.5]]}, {"site": "O7", "mean": -2.2, "tensor": [[-1.96, -0.1, 0.04], [-0.1, -2.38, 0.25], [-0.01, 0.27, -2.27]]}, {"site": "O8", "mean": -2.26, "tensor": [[-1.78, 0.4, 0.01], [0.38, -2.98, -0.08], [0.05, -0.06, -2.02]]}], "infrared_active_frequencies_cm-1": [51, 78, 95, 108, 117, 131, 137, 138, 150, 160, 175, 191, 207, 213, 216, 222, 236, 237, 259, 292, 300, 315, 326, 338, 345, 378, 380, 413, 421, 427, 455, 458, 486, 488, 493, 498, 514, 550, 555, 600, 619, 621, 645, 678, 837, 890, 893, 897, 1017, 1028, 1090], "permittivity_that_each_adds": null, "other_optical_frequencies_cm-1": [32, 71, 79, 107, 122, 140, 144, 152, 158, 171, 183, 207, 209, 224, 249, 259, 266, 270, 301, 304, 311, 313, 329, 347, 356, 367, 378, 400, 407, 447, 470, 472, 497, 499, 519, 519, 528, 529, 545, 590, 600, 605, 663, 702, 850, 860, 893, 916, 992, 1044, 1084], "highest_polar_longitudinal_frequency_cm-1": 1126}, "structure": {"cell": {"a": 14.077, "b": 5.585, "c": 11.708, "beta": 114.3}, "sites": [["La", "4i", 0.2621, 0, 0.2392], ["La", "4i", 0.448, 0, 0.7521], ["Mn", "2a", 0, 0, 0], ["Mn", "4h", 0, 0.2478, 0.5], ["Mn", "4i", 0.2314, 0, 0.499], ["Si", "4i", 0.087, 0, 0.7626], ["Si", "4i", 0.3344, 0, 0.9502], ["O", "4i", 0.0027, 0, 0.82], ["O", "4i", 0.0824, 0, 0.4858], ["O", "4i", 0.2076, 0, 0.8651], ["O", "4i", 0.3637, 0, 0.0973], ["O", "4i", 0.4139, 0, 0.5121], ["O", "8j", 0.074, 0.2453, 0.6795], ["O", "8j", 0.1219, 0.2692, 0.0984], ["O", "8j", 0.2104, 0.2521, 0.3768]], "relaxed_in": "r²SCAN+U (U = 1.7 eV on Mn)", "starting_structure": "a calculated one from the Materials Project"}, "ground_state": {"method": "r²SCAN+U", "program": "dft", "energy_above_hull_meV_per_atom": 0, "magnetic_order": "antiferromagnetic"}, "notes_on_the_results": {"notes": ["Perturbation theory here doesn't take r²SCAN with spin, so the electronic permittivity is PBEsol+U's, on the same structure. HSE06 gave no electronic permittivity. One of its runs stopped before its end. So PBEsol stood in for HSE06, with a U of 3.9 eV on Mn. In our tests PBEsol+U's value was 8 to 34% above HSE06's in seven magnets, and 81% in one with a narrow gap, so it doesn't compare well with another crystal's in HSE06.", "The static permittivity is too unsure to count as a result. A polar vibration, at 51 cm⁻¹, is too near zero to tell whether the crystal would distort, since for such a vibration a real frequency under 60 cm⁻¹ can't be told from an imaginary one. As calculated, the static permittivity would be 41.2 along b, and from 12.8 to 14.3 in the plane of a and c, with a mean of 22.8. The polar vibrations' mean frequency, weighted by what each adds and taken over inverse squares, is only roughly 68 cm⁻¹.", "The lowest optical vibration's kinetic energy is 74% La and 24% O, and the highest one's 79% O and 21% Si.", "With so narrow a gap the electronic permittivity can be far off.", "The structure's symmetry forbids piezoelectricity.", "For comparison, the crystal was relaxed again and calculated wholly in PBEsol, with a U of 3.9 eV on Mn. Its volume there is 1.0% smaller. Its gap on the k-mesh is then 1.32 eV. That gives a mean electronic permittivity of 4.79 and no firm static one, with the lowest vibration at 30i cm⁻¹. That relaxation, and any run in PBEsol with phonons or Berry phases, count in this record's times, but not in its values."]}, "run_times": {"this_property": ["r²SCAN+U finite-difference Γ-point phonons with their ground state (70 atoms, 32 k-points, spin-polarised): 2.3 h on 16 vCPUs (AMD EPYC).", "r²SCAN+U single point with Berry-phase polarisation, 64 runs (70 atoms, 84 k-points, spin-polarised): 9.6 to 31 min each on 32 vCPUs, summing to 24 h.", "HSE06 single point (70 atoms, 12 k-points, spin-polarised): 2.4 h on 16 vCPUs (AMD EPYC).", "HSE06 DFPT permittivity and Born charges with their ground state, with its SCF unconverged (70 atoms, 12 k-points, spin-polarised): 5.8 min on 32 vCPUs (AMD EPYC).", "HSE06 DFPT permittivity and Born charges with their ground state, unfinished (70 atoms, 12 k-points, spin-polarised): 14 h on 32 vCPUs (AMD EPYC).", "PBEsol+U single point, 3 runs (70 atoms, spin-polarised): from 23 s (12 k-points) to 52 s (60 k-points) on 16 vCPUs, summing to 1.7 min.", "PBEsol+U search for the lowest filling of the orbitals (70 atoms, 4 k-points, spin-polarised, light settings): 3.1 min on 4 vCPUs (AMD EPYC).", "PBEsol+U single point (70 atoms, 48 k-points, spin-polarised): 33 s on 16 vCPUs (AMD EPYC).", "PBEsol+U single point with band energies, 2 runs (70 atoms, 48 k-points, spin-polarised): 86 s (bands at 32 k-points) and 90 s (bands at 48 k-points) on 16 vCPUs (AMD EPYC).", "PBEsol+U DFPT permittivity and Born charges with their ground state (70 atoms, 32 k-points, further k-points of its own for the field's response, spin-polarised): 5.9 min on 16 vCPUs (AMD EPYC).", "PBEsol+U relaxation (70 atoms, 12 k-points, spin-polarised, 9 steps): 69 s on 16 vCPUs (AMD EPYC).", "PBEsol+U single point with band energies, 2 runs (70 atoms, 60 k-points, spin-polarised): 1.8 min (bands at 32 k-points) and 2.3 min (bands at 49 k-points) on 16 vCPUs.", "PBEsol+U DFPT Γ-point phonons, permittivity and Born charges with their ground state (70 atoms, 32 k-points, further k-points of its own for the field's response, spin-polarised): 43 min on 16 vCPUs (AMD EPYC).", "Together these used 1299 vCPU-hours."]}}